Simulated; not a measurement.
{"property": "core-level binding energies and their shifts (XPS)", "surface": "Ir(111), with a quarter layer of O in fcc hollows (2×2)", "species": "N2O (nitrous oxide), adsorbed whole. 1 of its N is bonded to 1 Ir of the surface.", "structure_from": "r²SCAN+rVV10 in our DFT code relaxed it, after a search with a learned potential. It's the lowest structure found in which the adsorbate stays whole, but the search also met a lower product of a reaction. In that functional it lies at -0.69 eV from the clean slab and the free adsorbate.", "series": ["Core levels after adsorption of oxidants on Ir(111), with a quarter layer of O in fcc hollows (2×2), changing the oxidant", "Core levels after adsorption of N2O on metals with adsorbed O, changing the metal, with its usual cover of O"], "slab": "The slab was cut from the bulk crystal, with 4 atomic layers. The lowest 2 are held at the bulk's places. Here its cell has 64 Ir, 5 O and 2 N in all, on 1.02 nm², which makes 0.98 of the added species per nm².", "definition": "A binding energy is the energy that takes one electron out of that atom's core shell, with the other electrons relaxed and the nuclei held, as in the main line of an X-ray photoelectron spectrum (XPS). It counts from the Fermi level. For a shift from a gas, the clean face's work function is added. A shift is this line less the other, so that a positive one is a higher binding energy. Its initial-state part is the change in the depth of the shell's Kohn–Sham level without a hole, and its final-state part is the rest, which is negative where the hole is better screened. Satellites, multiplets and vibrations are left out.", "method": "Plane-wave PAW DFT in VASP 6.6.1, in r²SCAN, RPBE and PBEsol, all on that one structure, with a cutoff of 450 eV, real-space projectors, Gaussian smearing of 0.15 eV, a shifted 3×3 mesh, and the Coulomb kernel cut off across the vacuum. The PAW files are Ir, O and N_GW. Each energy is the difference of two self-consistent total energies, with and without the hole (ΔSCF). The hole is spherical and has no spin, and the rest of the core is frozen. The runs have no spin. The electron goes to the Fermi level. Our own classical correction, for a charge and its mirror image with the calculated dipole, takes out the repulsion of the hole's periodic images. Charges are Bader's, from critic2, and count the hole's own. They're only a rough guide to a shift, since a hole makes its atom's basin swell, and the border between two atoms of one element moves easily. So a species' gain of Bader electrons overstates what the hole draws from the slab, most of all where its atom is bonded to the surface. A bond here is a distance within about 0.4 Å of the sum of two covalent radii.", "scale": "The calculation gives only differences, so each functional is made to match one measured line of each element, which no shift depends on: N 1s at 405.52 eV in NH3 gas (as given by Jana and Herbert, 2023); O 1s at 539.9 eV in H2O gas (as given by Ozaki et al., 2016); Ir 4f7/2 at 60.8 eV from the Fermi level in iridium (as given by the X-Ray Data Booklet).", "known_errors": "Our lab check was on faces of metals, clean and with atoms or small molecules. r²SCAN missed 19 measured shifts of the substrate's own top atoms by 0.07 eV on average, or 20% of their mean size (RPBE by 0.06 eV and PBEsol by 0.06 eV), and by 0.1 at most, and had the right sign in 15 of the 15 of 0.2 eV or more. It missed 34 binding energies by 0.20 eV on average, or 0.05% (RPBE by 0.26 eV and PBEsol by 0.27 eV), and by 0.7 at most. In a change of those from one species or surface to another it missed by 0.29 eV, or 23% of the changes' mean size. That met our own marks. On the molecules by which we chose the PAW files, r²SCAN's shifts differed on average from those of all-electron PySCF, whose whole core relaxes, by 0.04 eV for N (1%; 8 molecules; 0.02 eV in the final-state part alone) and 0.03 eV for O (2%; 8 molecules; 0.05 eV in the final-state part alone). No all-electron calculation has tested the frozen core of Ir. In tests on Al, Cu or Ru, a line moved by 0.02 eV on average and 0.07 at most with the holes twice as far apart, at the same coverage (6 holes, in PBEsol); by 0.01 eV on average and 0.02 at most with a finer k-mesh (6 holes, in PBEsol); by 0.04 eV on average and 0.14 at most with a cutoff of 600 eV and exact projectors (6 holes, in r²SCAN). At the top of a tall species the holes' distance moved one by 0.11 eV. No thicker slab of a metal was tested. No shift of a surface species from a free molecule was checked against measurements, and such a one also has the error of the face's vacuum level. The lines are for this coverage, and include the field of the species in the other cells. In three PBEsol tests outside metals, a quarter of the coverage moved a line by 0.14 to 0.37 eV, or 14 to 27% of the species' change to the vacuum level. A line also depends on its structure: bonds 0.02 Å shorter moved one molecule's Hf 4f by 0.22 eV.", "substrate": {"about": "Its own lines are of a hole in a supercell of 64 atoms of the bulk crystal, at the slab's calculated lattice. The scales' crystals have lattices of their own, so even a pure metal's line can differ a little from the one that sets its scale.", "binding_energy_eV": {"Ir 4f7/2": {"r²SCAN": 60.81, "RPBE": 60.81, "PBEsol": 60.81}}, "clean_face's_work_function_eV": {"r²SCAN": 5.71, "RPBE": 5.47, "PBEsol": 5.73}, "work_function_with_the_species_in_r²SCAN_eV": 5.44}, "lines": [{"line": "N 1s", "atom": "N1", "which_is": "N in N2O, bonded to N, and to Ir of the surface", "atoms_like_it_with_itself": 1, "bond_lengths_ang": {"N": [1.13], "surface Ir": [2.0]}, "height_over_the_clean_face's_outermost_heavy_atom_ang": 0.8, "binding_energy_eV": {"r²SCAN": 400.69, "RPBE": 400.5, "PBEsol": 400.65}, "shifts": [{"from": "free N2O's N bonded to N", "eV": {"r²SCAN": -2.11, "RPBE": -2.3, "PBEsol": -2.09}, "initial-state_part_in_r²SCAN_eV": 1.93, "final-state_part_in_r²SCAN_eV": -4.04}], "in_r²SCAN": {"bader_charge_without_and_with_the_hole_e": [0.18, -0.51], "species'_gain_of_bader_electrons_with_the_hole": 0.78, "correction_for_the_hole's_images_already_included_eV": -0.02}}, {"line": "O 1s", "atom": "O2", "which_is": "O in N2O, bonded to N", "atoms_like_it_with_itself": 1, "bond_lengths_ang": {"N": [1.18]}, "height_over_the_clean_face's_outermost_heavy_atom_ang": 3.1, "binding_energy_eV": {"r²SCAN": 533.41, "RPBE": 533.34, "PBEsol": 533.38}, "shifts": [{"from": "free N2O's O bonded to N", "eV": {"r²SCAN": -2.69, "RPBE": -2.84, "PBEsol": -2.71}, "initial-state_part_in_r²SCAN_eV": 0.99, "final-state_part_in_r²SCAN_eV": -3.68}], "in_r²SCAN": {"bader_charge_without_and_with_the_hole_e": [-0.28, -0.3], "species'_gain_of_bader_electrons_with_the_hole": 0.71, "correction_for_the_hole's_images_already_included_eV": -0.07}}, {"line": "N 1s", "atom": "N3", "which_is": "N in N2O, bonded to N and O", "atoms_like_it_with_itself": 1, "bond_lengths_ang": {"N": [1.13], "O": [1.18]}, "height_over_the_clean_face's_outermost_heavy_atom_ang": 2.0, "binding_energy_eV": {"r²SCAN": 403.02, "RPBE": 402.74, "PBEsol": 402.87}, "shifts": [{"from": "free N2O's N bonded to N and O", "eV": {"r²SCAN": -3.86, "RPBE": -3.97, "PBEsol": -3.79}, "initial-state_part_in_r²SCAN_eV": 1.06, "final-state_part_in_r²SCAN_eV": -4.92}], "in_r²SCAN": {"bader_charge_without_and_with_the_hole_e": [0.06, -0.36], "species'_gain_of_bader_electrons_with_the_hole": 0.93, "correction_for_the_hole's_images_already_included_eV": 0.0}}, {"line": "Ir 4f7/2", "atom": "Ir4", "which_is": "surface Ir bonded to 9 Ir, and to N of the species", "atoms_like_it_with_itself": 1, "bond_lengths_ang": {"Ir": "2.73 to 2.75", "species N": [2.0]}, "height_over_the_clean_face's_outermost_heavy_atom_ang": -1.2, "binding_energy_eV": {"r²SCAN": 60.64, "RPBE": 60.64, "PBEsol": 60.66}, "shifts": [{"from": "the substrate's own line", "eV": {"r²SCAN": -0.17, "RPBE": -0.16, "PBEsol": -0.15}, "initial-state_part_in_r²SCAN_eV": -0.27, "final-state_part_in_r²SCAN_eV": 0.1}], "in_r²SCAN": {"bader_charge_without_and_with_the_hole_e": [0.15, -0.01], "correction_for_the_hole's_images_already_included_eV": 0.0}}], "agreement_of_the_functionals": {"shifts_whose_sign_they_agree_on": 4, "shifts_whose_sign_they_disagree_on": 0, "their_mean_span": "0.14 eV, or 6% of the shifts' mean size"}, "clean_face's_top_atoms'_binding_energies_in_r²SCAN_eV": ["O bonded to 3 Ir, 0.0 Å deep: 530.22", "Ir bonded to O and 9 Ir, 1.2 Å deep: 60.71", "Ir bonded to 9 Ir, 1.3 Å deep: 60.08", "Ir bonded to 12 Ir, 3.4 Å deep: 60.88"], "structure": {"about": "In Å, with z along the outward normal. The atoms with lines are numbered, and the rest of the species and the slab's nearest atoms follow.", "cell_ang": [[10.844, 0.0, 0.0], [-5.422, 9.391, 0.0], [0.0, 0.0, 21.0]], "atoms": ["N1 0.00 0.00 0.00", "O2 -0.02 0.01 2.30", "N3 -0.01 0.01 1.13", "Ir4 0.01 0.00 -2.00", "Ir 2.74 -0.07 -2.04", "Ir 1.31 2.40 -2.04", "Ir -1.42 -2.33 -2.04", "Ir 1.43 -2.33 -2.04", "Ir 1.36 0.77 -4.26", "Ir 0.01 -1.56 -4.26", "Ir -2.73 -0.08 -2.04", "Ir -1.30 2.40 -2.04", "Ir -1.34 0.77 -4.27", "O -2.70 1.56 -0.83", "O 2.71 1.56 -0.83", "O 0.00 -3.13 -0.83"]}, "run_times": ["the ground state of a slab in VASP, in PBEsol and then RPBE and then r²SCAN (71 atoms): 3,597 s on 16 vCPUs (AMD EPYC).", "a core hole of a slab in VASP, in PBEsol and then RPBE and then r²SCAN, 4 runs (71 atoms): 1,890 to 5,257 s each on 16 vCPUs (AMD EPYC, Intel Xeon)."]}